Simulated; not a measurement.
{"formula": "HfOs2", "space_group": "P6_3/mmc", "property": "band gap", "method": {"name": "HSE06, without phonons or spin–orbit coupling", "program": "dft", "known_error": "In our tests HSE06 closed several narrow gaps, of up to 0.3 eV, and an optical one of 0.75 eV. A zero can also be false where the real crystal has a lower symmetry."}, "caution": "The crystal's structure or ground state is in some doubt; see the notes after the results.", "values": {"band_gap_eV": 0.0, "band_gap_with_spin_orbit_eV": null}, "measured": ["Measured: band gap 0 eV (C14, a metal, no gap).", "Measured: band gap 0 eV (a metal, no gap)."], "structure": {"cell": {"a": 5.175, "c": 8.542}, "sites": [["Hf", "4f", "1/3", "2/3", 0.0673], ["Os", "2a", 0, 0, 0], ["Os", "6h", 0.8273, 0.6546, 0.25]], "relaxed_in": "r²SCAN", "starting_structure": "a calculated one from the Materials Project"}, "ground_state": {"method": "r²SCAN", "program": "dft", "energy_above_hull_meV_per_atom": 87, "band_gap_eV": 0.0, "band_gap_with_spin_orbit_eV": 0.0, "magnetic_order": "none"}, "notes_on_the_results": {"notes": ["HSE06 with spin–orbit coupling wasn't run, since so plain a metal would have no gap with it either.", "The remaining notes are on the crystal's structure and ground state.", "Learned potentials relaxed some other structures of this formula and put them higher, and DFT didn't calculate them, so one may still be lower."]}, "run_times": {"this_property": ["HSE06 single point with band energies (12 atoms, 108 k-points, bands at 10 k-points): 59 s on 16 vCPUs (AMD EPYC)."]}}